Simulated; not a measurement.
{"formula": "Ni2HTeO6", "space_group": "P1", "property": "orbital make-up of the electronic states", "method": {"name": "r²SCAN+U (U = 2.4 eV on Ni), with Löwdin's projections of the states", "program": "our DFT code", "known_error": "In our tests on eleven compounds of Cr to Ni, VASP's U, which acts on other orbitals than our DFT code's, gave the d states 1 to 9 points more of the valence edge, in one made the lowest empty state another band's, and moved the d states' centre up by up to 0.4 eV and the anion's p down by up to 0.6 in the five where those were compared, while another choice of orbitals often changes a share by 10 to 60% of itself."}, "notes": ["Our DFT code projects the states on free atoms' orbitals, made orthogonal by Löwdin's method, and our own script averages over energy, so counts and shares are approximate.", "A shell's centre is the mean energy of the middle 80% of its filled states, over all its element's atoms, and its marks are the means around their 10% and 90% points. Its count includes its share of the bonds, so a formally empty shell has one too.", "What a shell has below the lowest energy that is counted, as in the 2s bands of N, O and F, is left out, so its count can be short.", "Energies are from the valence-band top, and states are counted down to −12 eV, or −17 for Te 5s. A shell may have gaps between its marks, so its centre is a mean and needn't be a level. Weight in a distant band can pull a mark far out, and the centre too.", "The U lowers the filled states of the shell that it acts on and raises the empty ones, so these figures depend on its size.", "The shares of the highest filled and the lowest empty state are means over any states that are degenerate with them. Those within 0.3 eV can differ, since a flatter band nearby can outweigh that state.", "The rest of the states lies in shells that aren't named, such as most elements' outer s, or in no orbital, as between the atoms. Most metals' empty p shells aren't projected on, so their neighbours' counts and shares take in part of that weight.", "These states are calculated without spin–orbit coupling, which would split Te 5p.", "The remaining notes are on the crystal's structure and ground state.", "In our tests on oxides of divalent Mn or Ni, the gap in r²SCAN with a U was mostly too narrow, by up to 1.8 eV.", "r²SCAN+U can choose the wrong magnetic order, or give one to a crystal that really has none."], "caution": "The crystal's structure or ground state is in some doubt; see the notes after the results.", "values": {"filled_shells": {"Ni 3d": {"electrons_per_atom": 8.1, "centre_eV": -3.05, "lower_mark_eV": -5.5, "upper_mark_eV": -1.1}, "H 1s": {"electrons_per_atom": 0.3, "centre_eV": -6.82, "lower_mark_eV": -9.2, "upper_mark_eV": -3.6}, "Te 5s": {"electrons_per_atom": 0.7, "centre_eV": -9.88, "lower_mark_eV": -10.2, "upper_mark_eV": -6.5}, "Te 5p": {"electrons_per_atom": 1.2, "centre_eV": -5.83, "lower_mark_eV": -7.4, "upper_mark_eV": -2.9}, "O 2p": {"electrons_per_atom": 5.0, "centre_eV": -3.22, "lower_mark_eV": -6.6, "upper_mark_eV": -0.8}}, "shares_within_0.3_eV_of_the_valence_band_top_percent": {"O 2p": 72, "Ni 3d": 25, "the rest": 2}, "shares_within_0.3_eV_of_the_conduction_band_bottom_percent": {"O 2p": 57, "Ni 3d": 38, "Te 5p": 1, "the rest": 4}, "shares_of_the_highest_filled_state_percent": {"O 2p": 71, "Ni 3d": 26, "the rest": 3}, "shares_of_the_lowest_empty_state_percent": {"O 2p": 55, "Ni 3d": 38, "Te 5p": 1, "the rest": 6}}, "structure": {"cell": {"a": 4.903, "b": 5.102, "c": 5.464, "alpha": 63.99, "beta": 89.53, "gamma": 60.98}, "sites": [["Ni", "1a", 0, 0, 0], ["Ni", "1a", 0.4673, 0.0499, 0.4532], ["H", "1a", 0.392, 0.522, 0.7057], ["Te", "1a", 0.7917, 0.4082, 0.4036], ["O", "1a", 0.0806, 0.2093, 0.2108], ["O", "1a", 0.1859, 0.2143, 0.6678], ["O", "1a", 0.4047, 0.5291, 0.2003], ["O", "1a", 0.5852, 0.5346, 0.6937], ["O", "1a", 0.7173, 0.8615, 0.2277], ["O", "1a", 0.8322, 0.9707, 0.6583]], "relaxed_in": "r²SCAN+U (U = 2.4 eV on Ni)", "starting_structure": "a calculated one from the Alexandria database"}, "ground_state": {"method": "r²SCAN+U", "program": "our DFT code", "energy_above_hull_meV_per_atom": 80, "magnetic_order": "antiferromagnetic"}, "notes_on_the_results": {"notes": ["The remaining notes are on the crystal's structure and ground state.", "The electrons with a U may settle in several states, and this is the lowest that a search found in this cell."]}, "run_times": {"this_property": ["Our DFT code, r²SCAN+U single point with density of states (20 atoms, 144 k-points, 840-point k-mesh for the density of states, spin-polarised): 4.0 min on 16 vCPUs (Intel Xeon)."]}}